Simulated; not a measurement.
{"formula": "RbLaPo2", "space_group": "R-3m", "property": "refractive index and optical absorption", "method": {"name": "r²SCAN+rVV10 by independent particles, moved to HSE06's gap, without excitons, local fields, phonons or spin–orbit coupling", "program": "dft", "known_error": "In our tests on 54 crystals with direct gaps over 1.2 eV, it missed the refractive index measured below the gap by 3% on average, while Abbe numbers were about a quarter too high, and absorption near the edge was often only half the measured."}, "notes": ["If p, d or f levels of Po form a band edge, spin–orbit coupling mixes them, which can shrink the spread between polarisations. r²SCAN+rVV10 misplaces the f levels of La, so the transitions from or to them are unreliable.", "The onsets share the error of HSE06's gap. We have no test against measurement on compounds of Po or At, and in our tests on 56 of Tl, Pb or Bi, HSE06 without spin–orbit coupling missed the measured gap by 0.5 eV on average, and was usually too wide.", "Coordinates of k are in the reciprocal axes of the conventional cell.", "The remaining notes are on the crystal's structure and ground state.", "Nearly all the compounds of Po from which the hull is built are copies of like elements' compounds, so a missing competing phase is likelier than usual.", "Without spin–orbit coupling, the gap in r²SCAN+rVV10 of a compound of Pb, Bi or Po can be far wider than the real one, as it is in PbTe and Bi₂Te₃.", "With spin–orbit coupling a gap in r²SCAN+rVV10 is usually too narrow, so it needn't be nearer the real one than the gap without."], "caution": "Some of these results are doubtful; see the notes after them.", "structure": {"cell": {"a": 4.798, "c": 25.787}, "sites": [["Rb", "3a", 0, 0, 0], ["La", "3b", 0, 0, 0.5], ["Po", "6c", 0, 0, 0.2375]], "relaxed_in": "r²SCAN+rVV10", "starting_structure": "a guess, made by putting other elements into another crystal's structure, with its cell estimated from like compounds, by learned potentials and a fit to DFT's volumes"}, "values": {"refractive_index_at_long_wavelengths": 2.55, "electronic_permittivity": 6.53, "refractive_index_at_589_nm": 2.94, "refractive_index_at_589_nm_by_polarisation": {"across c": 3.05, "along c": 2.71}, "birefringence_at_long_wavelengths": 0.174, "birefringence_at_589_nm": 0.339, "abbe_number": null, "onset_of_direct_absorption_at_1_per_μm_eV": 2.56, "onset_above_band_gap_eV": 0.63, "onset_of_direct_absorption_at_10_per_μm_eV": 2.68, "direct_absorption_at_589_nm_per_μm": 0, "efficiency_of_an_ideal_solar_cell_0.5_μm_thick_by_direct_absorption_percent": 8.0}, "ground_state": {"method": "r²SCAN+rVV10", "program": "dft", "energy_above_hull_meV_per_atom": 0, "magnetic_order": "none"}, "notes_on_the_results": {"notes": ["Every transition is moved up by 0.32 eV, which makes the least direct gap 2.56 eV, as in HSE06. The band gap in HSE06 is 1.94 eV, and without phonons nothing is absorbed between the two.", "The transition across r²SCAN+rVV10's least direct gap, at the zone-boundary point k = (0, 0.5, 1), is allowed: its Kane energy 2|p|²/m is 1.83 eV, as a mean over polarisations (2.7 across c and 0.00 along c). Another strong transition lies only 0.13 eV higher, and isn't counted.", "Some polarisation reaches 1 per μm at 2.56 eV, and at 2.65 eV all of them do, a spread of 0.09 eV. By axis, it is first reached at 2.56 eV across c and 2.65 eV along c.", "Up to 10 eV, the mean ε₂, smoothed by 0.1 eV, has peaks of 9.6 at 3.0 eV and 10 at 5.4 eV.", "The mean index rises by 0.6890 from 656 to 486 nm, for an Abbe number of 2.8, which doesn't count, since the crystal absorbs at or near those wavelengths.", "Sunlight (AM1.5G) offers 16.1 mA/cm² above the band gap of 1.94 eV, of which a film 500 nm thick on a mirror, with no reflection at its front, absorbs 5.4 by direct transitions. With only the radiative loss of a perfect absorber with that gap, a film's efficiency would be 8.0%. With so indirect a gap a real film also absorbs with a phonon's help, as silicon does, and could be far more efficient.", "Spin–orbit coupling, which is left out, narrows the least direct gap by 0.65 eV, and may move the onsets by as much. The absorption at 589 nm could then be much stronger. A solar cell's efficiency could be far from this one."]}, "run_times": {"this_property": ["HSE06 single point with band energies (4 atoms, 50 k-points, bands at 2 k-points): 16 s on 16 vCPUs (Intel Xeon).", "r²SCAN+rVV10 single point with independent-particle optics, 2 runs (4 atoms, 108 k-points): 25 s (1 k-point for the optics, 22 empty bands) and 5.7 min (41 empty bands, k·p interpolation between the k-points) on 4 vCPUs (Intel Xeon).", "Together these used 29 vCPU-minutes."]}}